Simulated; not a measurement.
{"formula": "CaZrO3", "space_group": "Pnma", "property": "point defect", "of": {"defect": "N on O's site", "site": ["O", "8d", 0.2002, 0.5573, 0.6975]}, "method": {"name": "HSE06 supercell at one k-point, with the atoms relaxed from where r²SCAN left them after a search in PBEsol, and corrected for its size, with r²SCAN's changes of energy in a larger supercell of 200 atoms", "program": "VASP 6.6.1, with our DFT code for the band gap and the permittivities, and pydefect 0.10.1 for the correction", "known_error": "Only two deep acceptors' levels were checked, which were 0.06 and 0.13 eV deeper than measured; those tests had no larger supercell and no relaxation in the hybrid."}, "notes": ["Only the nearest neighbours are listed, so longer bonds may be left out. An element's sites are numbered in the order in which the structure lists them.", "The remaining notes are on the crystal's structure and ground state.", "The gap in r²SCAN is typically 20 to 30% too narrow, by our tests."], "caution": "Some of these results are doubtful; see the notes after them.", "values": {"host_band_gap_eV": 5.66, "stable_charges": null, "transition_levels": [{"charges": "+3/+2", "above_valence_band_eV": 1.72, "below_conduction_band_eV": 3.94}, {"charges": "+2/0", "above_valence_band_eV": null, "below_conduction_band_eV": null}, {"charges": "0/-1", "above_valence_band_eV": 2.18, "below_conduction_band_eV": 3.48}], "capture_of_a_carrier": {"charge_before": 0, "captures": "electron", "zero_phonon_line_eV": 3.48, "relaxation_energy_eV": 1.24, "mean_phonon_energy_meV": 57, "huang_rhys_factor": 21.8, "classical_barrier_to_nonradiative_capture_eV": 1.02, "emission_peak_if_radiative_eV": 2.24, "emission_width_at_300_K_eV": 0.7}}, "structure": {"cell": {"a": 5.771, "b": 8.013, "c": 5.579}, "sites": [["Ca", "4c", 0.0516, 0.25, 0.4862], ["Zr", "4a", 0, 0, 0], ["O", "4c", 0.4583, 0.25, 0.6078], ["O", "8d", 0.2002, 0.5573, 0.6975]], "relaxed_in": "r²SCAN", "starting_structure": "a measured one from the Crystallography Open Database"}, "ground_state": {"method": "r²SCAN", "program": "our DFT code", "energy_above_hull_meV_per_atom": 0, "magnetic_order": "none"}, "notes_on_the_results": {"notes": ["Charges from +3 to −1 were calculated, in a supercell of 80 atoms whose images lie 11.2 Å apart. There, at one mean-value k-point, away from Γ, VASP relaxed 73 defect structures with PBEsol, and then, with r²SCAN, the best at each charge that the defect held. A relaxation stops, often at its first step in the second functional, once it is predicted to gain under 4 meV more in the first or 8 meV in the second, and that gain is counted. One that runs out of steps may have up to 50 meV left. The size correction (after Kumagai and Oba) uses a static permittivity of 29 to 53 by axis. Each of two sites of O had its own search through the charges. The numbers here are for the site O2, on which the defect costs least in r²SCAN, to within 0.05 eV, at a charge of 0.", "VASP then relaxed the perfect cell and five of the defect's structures in HSE06, on the same lattice. The perfect cell's atoms moved by up to 0.01 Å, which gained 0.03 eV, and the defect's structures were given the same moves beforehand. The valence-band top is the perfect cell's highest level, moved by r²SCAN's step from its k-point to the true top. The gap of 5.66 eV is HSE06's by our DFT code on r²SCAN's structure, plus the 0.02 eV by which relaxing widened it at the cell's k-point.", "The study in r²SCAN has these doubts. The closed shell at a charge of +1 came out unstable beside a stable open one, from whose structure it wasn't started. So a lower form or spin of it may have been missed, and its energy and levels aren't settled. The hybrid started only from its structures, so a level beside a charge of +1 isn't settled here either.", "With r²SCAN, VASP also relaxed the states that are stable or nearly so in a larger supercell, of 200 atoms whose images lie 14.9 Å apart, and corrected them likewise. That changed their energies by −0.02 eV at +3, +0.02 eV at +2, +0.02 eV at +1, +0.01 eV at 0 and −0.01 eV at −1. HSE06 wasn't run in that cell, and its energies at those charges are given the same changes.", "As the Fermi level rises through the gap, the defect's charge seems to go from +3 to +2, then 0, then −1. (+3/+2) lies 1.72 eV above the valence-band top and 3.94 eV below the conduction-band bottom. (+2/0) isn't settled, and came out 2.06 eV above the valence-band top and 3.60 eV below the conduction-band bottom. It takes more than one electron at once (negative U), and there the charge +1 lies 0.21 eV higher. (0/−1) lies 2.18 eV above the valence-band top and 3.48 eV below the conduction-band bottom.", "Counting from the valence-band top, the study from r²SCAN's energies, in HSE06's gap of 5.64 eV on r²SCAN's structure, has (+3/+2) at 1.56 eV; (+2/0) at 1.92 eV; (0/−1) at 2.20 eV. Not all of that study's levels are settled.", "At a charge of −1, it has 2 Zr at 2.03 Å and 1 Ca at 2.36 Å, where O had 2 Zr at 2.10 Å and 1 Ca at 2.36 Å. At a charge of 0, with one unpaired electron and 77% of the atoms' spin on one N, it has 2 Zr at 2.16 Å and 2 Ca at 2.44 to 2.60 Å, where O had 2 Zr at 2.10 Å and 2 Ca at 2.36 to 2.66 Å. At a charge of +2, with one unpaired electron and 65% of the atoms' spin on one N, it has 1 O at 1.38 Å and 1 Zr at 2.20 Å, where O had 2 Zr at 2.10 Å and 1 Ca at 2.36 Å (of which 1 Ca is now 3.00 Å away and 1 Zr is now 2.29 Å away), and lies 0.6 Å off the site, and one O atom has moved 1.0 Å towards the defect's site. At a charge of +3, it has 2 O at 1.47 Å, 1 Zr at 2.09 Å and 1 Ca at 2.39 Å, where O had 2 Zr at 2.10 Å and 1 Ca at 2.36 Å (of which 1 Zr is now 3.91 Å away), and lies 1.6 Å off the site.", "At a charge of +1 it can rearrange, but the best such structure that was found misses being stable by 0.21 eV where it comes nearest: it has 1 O at 1.56 Å, 1 Zr at 2.29 Å and 1 Ca at 2.34 Å, where O had 2 Zr at 2.10 Å and 1 Ca at 2.36 Å (of which 1 Zr is now 2.31 Å away), and lies 0.7 Å off the site, and one O atom has moved 0.8 Å towards the defect's site.", "The defect's own relaxation in HSE06 gained 0.02 eV at +3, 0.01 eV at +2, 0.01 eV at +1, 0.01 eV at 0 and 0.00 eV at −1.", "At a charge of 0 the defect can capture an electron from the conduction-band bottom, which frees 3.48 eV. The atoms then move, by 2.3 amu^½ Å in mass-weighted distance, and give 1.24 eV to phonons, so the emission peaks at 2.24 eV. Of that relaxation, 0.40 eV is the correction for the cell's size, mostly for the ions' polarisation beyond it. The motion and its forces are only those within the cell. By the forces that set off that motion, the phonons' mean energy is 57 meV, and so the Huang–Rhys factor is 22. That makes the band 0.62 eV wide at half its height in the cold, and 0.70 eV at 300 K. The two states' parabolas cross 1.0 eV up, which is the classical barrier to capture without light. Any error in HSE06's gap passes into these energies. Stiff modes rule the phonons' mean energy, so the Huang–Rhys factor is a lower bound. In our one test, HSE06 put the emission of C in GaN 0.6 eV too low.", "The levels on the other site are only for information, and are from r²SCAN's energies in the first supercell, counted from HSE06's valence-band top. On O1 it costs 0.07 eV more in mid-gap, and has (+3/+2) at 1.62 eV; (+2/0) at 1.92 eV; (0/−1) at 2.28 eV.", "HSE06 often makes so wide a gap too narrow, by a few tenths of an eV or, in the widest, by over 2 eV, so levels may lie further from one edge or both than is given, and one just inside the true gap may be missed.", "The remaining notes are on the crystal's structure and ground state.", "Learned potentials relaxed some other structures of this formula and put them higher, and DFT didn't calculate them, so one may still be lower."]}, "run_times": {"this_property": ["Our DFT code, r²SCAN single point (20 atoms, 36 k-points): 9 s on 4 vCPUs (Intel Xeon 6975P-C).", "Our DFT code, HSE06 single point with band energies (20 atoms, 24 k-points, bands at 5 k-points): 79 s on 16 vCPUs (Intel Xeon).", "Our DFT code, r²SCAN single point with band energies (20 atoms, 90 k-points, bands at 4 k-points): 9 s on 4 vCPUs (AMD EPYC 9R45).", "Our DFT code, r²SCAN DFPT Γ-point phonons, permittivity and Born charges with their ground state (20 atoms, 36 k-points, further k-points of its own for the field's response): 32 s on 16 vCPUs (AMD EPYC).", "pydefect, finite-size charge corrections, 84 runs: 2 to 4 s each on 4 vCPUs, summing to 3.7 min.", "Its runs, timed or not, include those on the perfect crystal, and the semilocal search for the defect's structures."]}}